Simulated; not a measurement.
{"formula": "C16H28Mg3N2O24", "space_group": "P-1", "property": "orbital make-up of the electronic states", "method": {"name": "r²SCAN+rVV10, with Löwdin's projections of the states", "program": "our DFT code", "known_error": "In our tests on 61 crystals, our DFT code and VASP agreed within 0.05 eV on a centre and 1 point on a share nine times in ten, but another choice of orbitals often changes a share by 10 to 60% of itself, and typically moves a centre by 0.1 eV, or by 0.3 for an early metal's d and 0.7 for a metal's p."}, "notes": ["Our DFT code projects the states on free atoms' orbitals, made orthogonal by Löwdin's method, and our own script averages over energy, so counts and shares are approximate.", "A shell's centre is the mean energy of the middle 80% of its filled states, over all its element's atoms, and its marks are the means around their 10% and 90% points. Its count includes its share of the bonds, so a formally empty shell has one too.", "Energies are from the valence-band top, and states are counted down to −12 eV. A shell may have gaps between its marks, so its centre is a mean and needn't be a level. Weight in a distant band can pull a mark far out, and the centre too.", "The shares of the highest filled and the lowest empty state are means over any states that are degenerate with them. Those within 0.3 eV can differ, since a flatter band nearby can outweigh that state.", "The rest of the states lies in shells that aren't named, such as most elements' outer s, or in no orbital, as between the atoms. Most metals' empty p shells aren't projected on, so their neighbours' counts and shares take in part of that weight.", "The remaining notes are on the crystal's structure and ground state.", "The gap in r²SCAN+rVV10 is typically 20 to 30% too narrow, by our tests."], "caution": "Some of these results are doubtful; see the notes after them.", "values": {"filled_shells": {"N 2p": {"electrons_per_atom": 3.6, "centre_eV": -3.61, "lower_mark_eV": -8.7, "upper_mark_eV": -0.9}, "H 1s": {"electrons_per_atom": 0.4, "centre_eV": -6.41, "lower_mark_eV": -8.1, "upper_mark_eV": -3.3}, "C 2p": {"electrons_per_atom": 2.4, "centre_eV": -4.91, "lower_mark_eV": -10.1, "upper_mark_eV": -0.8}, "O 2p": {"electrons_per_atom": 4.9, "centre_eV": -3.03, "lower_mark_eV": -7.1, "upper_mark_eV": -0.4}}, "shares_within_0.3_eV_of_the_valence_band_top_percent": {"O 2p": 81, "C 2p": 9, "N 2p": 5, "H 1s": 1, "the rest": 4}, "shares_within_0.3_eV_of_the_conduction_band_bottom_percent": {"C 2p": 57, "N 2p": 23, "O 2p": 16, "H 1s": 1, "the rest": 3}, "shares_of_the_highest_filled_state_percent": {"O 2p": 73, "C 2p": 18, "N 2p": 4, "H 1s": 1, "the rest": 4}, "shares_of_the_lowest_empty_state_percent": {"C 2p": 57, "N 2p": 24, "O 2p": 16, "the rest": 3}}, "structure": {"cell": {"a": 7.123, "b": 8.899, "c": 10.916, "alpha": 74.49, "beta": 74.66, "gamma": 78.29}, "sites": [["N", "2i", 0.2807, 0.3795, 0.3238], ["H", "2i", 0.041, 0.0025, 0.7494], ["H", "2i", 0.0664, 0.7412, 0.7033], ["H", "2i", 0.0886, 0.6865, 0.995], ["H", "2i", 0.0908, 0.8644, 0.5704], ["H", "2i", 0.1093, 0.1566, 0.7581], ["H", "2i", 0.1233, 0.2495, 0.036], ["H", "2i", 0.2401, 0.5396, 0.8403], ["H", "2i", 0.2255, 0.4818, 0.7201], ["H", "2i", 0.2861, 0.6026, 0.5256], ["H", "2i", 0.3419, 0.9578, 0.0557], ["H", "2i", 0.3412, 0.7226, 0.1096], ["H", "2i", 0.355, 0.7921, 0.6929], ["H", "2i", 0.349, 0.9739, 0.6295], ["H", "2i", 0.3962, 0.986, 0.9015], ["Mg", "1a", 0, 0, 0], ["Mg", "2i", 0.294, 0.1367, 0.3227], ["C", "2i", 0.2538, 0.2831, 0.5517], ["C", "2i", 0.2766, 0.4185, 0.434], ["C", "2i", 0.2877, 0.4244, 0.0984], ["C", "2i", 0.2912, 0.5709, 0.4357], ["C", "2i", 0.2998, 0.4862, 0.2116], ["C", "2i", 0.3163, 0.6827, 0.318], ["C", "2i", 0.3224, 0.64, 0.2032], ["C", "2i", 0.3271, 0.8484, 0.3182], ["O", "2i", 0.007, 0.8454, 0.6587], ["O", "2i", 0.0185, 0.2251, 0.0047], ["O", "2i", 0.0221, 0.0764, 0.8043], ["O", "2i", 0.2228, 0.5769, 0.7501], ["O", "2i", 0.2369, 0.3077, 0.6622], ["O", "2i", 0.2514, 0.1514, 0.5286], ["O", "2i", 0.2699, 0.5219, 0.9942], ["O", "2i", 0.2795, 0.8907, 0.4253], ["O", "2i", 0.2894, 0.2773, 0.1213], ["O", "2i", 0.2979, 0.9524, 0.9797], ["O", "2i", 0.3775, 0.9471, 0.2127], ["O", "2i", 0.4087, 0.885, 0.6896]], "relaxed_in": "r²SCAN+rVV10", "starting_structure": "a measured one from the Crystallography Open Database"}, "ground_state": {"method": "r²SCAN+rVV10", "program": "our DFT code", "energy_above_hull_meV_per_atom": 93, "magnetic_order": "none"}, "notes_on_the_results": {"notes": ["What a shell has below the lowest energy that is counted, as in the 2s bands of N, O and F, is left out, so its count can be short. That limit may run through a band here, so the marks and centres of C 2p may depend on it."]}, "run_times": {"this_property": ["Our DFT code, r²SCAN+rVV10 single point with density of states (73 atoms, 36 k-points, 336-point k-mesh for the density of states): 4.2 min on 16 vCPUs (AMD EPYC)."]}}